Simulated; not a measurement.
{"material": "amorphous Nb₀.₇Al₀.₃O₂.₂ on GaP", "family": "amorphous insulators on silicon, germanium and other cubic channels", "design": {"channel": "GaP", "host": "Nb", "guest": "Al", "share": 0.3, "nitrogen": 0}, "what": "one periodic stack of amorphous Nb₀.₇Al₀.₃O₂.₂ and GaP(001), with two interfaces", "formula": "Al12Ga48Nb28O100P40", "method": "A stack is periodic, with two abrupt interfaces on GaP(001), and has no native oxide, interlayer, hydrogen or fixed charge. Both of the channel's faces end in Ga. The insulator has just enough extra anions to take the electrons of the faces' cut bonds. The insulator was melted and quenched between the faces by the learned potential PET-MAD, with every mass set to 25 u, under restraints that keep the channel whole, its back bonds free of anions, the anions apart and the film unpolarised. Then r²SCAN relaxed it for up to about eight steps at one k-point, with the channel's inner planes held, and lined up the two sides by the potentials at their atoms. The insulator's edges are medians over 6 cells of the glass alone, which PET-MAD quenched and r²SCAN relaxed. They are from PBE0 with 1/ε∞ of exact exchange, in one snapshot of PET-MAD's zero-point and 300 K vibrations. The channel's edges are HSE06's at r²SCAN's lattice, with the valence edge raised as spin–orbit coupling raises r²SCAN's. The code is our DFT code, but for the channel's lattice and spin–orbit shift and the glass's ε∞, which are VASP's.", "check_against_measurements": {"summary": "This method failed its check, against internal photoemission from one group on 12 channels and photoemission from seven groups on silicon. Between channels, a change in the insulator's conduction edge over the channel's valence edge was 0.68 eV off (root mean square), where 0.5 was allowed and predicting no change gives 0.70. A change of insulator was 0.69 eV off for electrons, against 0.64, and 0.87 for holes, against 0.92. Without silica, both were about twice as far off as predicting no change. Against internal photoemission, the conduction edges of insulators other than silica lay 0.5 eV too low on silicon, on average, and 0.5 eV too high on germanium. Barriers for holes were 0.7 eV too high on average, and Al₂O₃'s and HfO₂'s on silicon 0.9 to 2.3 eV too high. Nine of the alloy channels weren't compared, SiGe among them. The channel's gap, which the barrier for electrons subtracts, is unchecked, as are the density, the permittivity and the bonds.", "properties": {}}, "caveats": ["The potential feels no long-range field, and it sets where the ions near the interface end up, and so the interface's dipole. Melting eight pairs again in r²SCAN moved their mean barriers by up to 0.7 eV, and the standard errors leave that out.", "A stack has a gap if r²SCAN gives it over 0.3 eV at its one k-point. The others are averaged in, and the mean is unsound if they are the majority.", "By our own rule, a cell is partly crystallised if its cations' strongest Bragg peak is over half a perfect crystal's. Glassy ones have 0.15 to 0.4 of it, and some lie between.", "The hybrid's gaps of these glasses can miss those of real films by about 2 eV either way. Silica's is 9.9 eV against a measured 8.9 (Afanas'ev and Stesmans, 2000)."], "this_stack": {"electron_barrier_ev": 0.982, "hole_barrier_ev": 2.577, "r2scan_gap_at_one_k_point_ev": 2.032}, "mean_of_all_stacks": {"electron_barrier_ev": 0.518, "hole_barrier_ev": 3.042, "percent_with_a_gap": 100.0}, "partly_crystallised": false, "strongest_bragg_peak_of_the_cations": 0.217, "mean_atom_of_the_channel_faces": {"bonds_to_insulator_anions": 1.938, "bonds_to_insulator_cations": 0.125, "bonds_along_the_face": 0.0, "share_with_under_four_bonds": 0.062}, "largest_force_left_ev_angstrom": 0.14, "quench_ps": 13.8, "structure_from_learned_potential": {"lattice_angstrom": [[10.9, 0.0, 0.0], [0.0, 10.9, 0.0], [0.0, 0.0, 36.916]], "sites_fractional": [["Ga", 0.9826, 0.9848, 0.3719], ["Ga", 0.2582, 0.2509, 0.3682], ["Ga", 0.9892, 0.4676, 0.3691], ["Ga", 0.2565, 0.7528, 0.3663], ["Ga", 0.4704, 0.964, 0.3692], ["Ga", 0.7703, 0.2731, 0.3695], ["Ga", 0.4666, 0.4756, 0.3756], ["Ga", 0.7749, 0.7513, 0.3644], ["P", 0.1301, 0.3689, 0.3306], ["P", 0.3699, 0.1114, 0.3319], ["P", 0.1221, 0.8766, 0.3332], ["P", 0.3716, 0.613, 0.3331], ["P", 0.624, 0.3846, 0.3352], ["P", 0.873, 0.123, 0.3342], ["P", 0.6239, 0.8672, 0.334], ["P", 0.8864, 0.6131, 0.3312], ["Ga", 0.9986, 0.2448, 0.2958], ["Ga", 0.2448, 0.9967, 0.2944], ["Ga", 0.0029, 0.749, 0.2953], ["Ga", 0.2478, 0.4973, 0.2942], ["Ga", 0.501, 0.2493, 0.2975], ["Ga", 0.7475, 0.9994, 0.2967], ["Ga", 0.4983, 0.7441, 0.2962], ["Ga", 0.7475, 0.4995, 0.2955], ["P", 0.125, 0.125, 0.2584], ["P", 0.375, 0.375, 0.2584], ["P", 0.125, 0.625, 0.2584], ["P", 0.375, 0.875, 0.2584], ["P", 0.625, 0.125, 0.2584], ["P", 0.875, 0.375, 0.2584], ["P", 0.625, 0.625, 0.2584], ["P", 0.875, 0.875, 0.2584], ["Ga", 0.0, 0.0, 0.2214], ["Ga", 0.25, 0.25, 0.2214], ["Ga", 0.0, 0.5, 0.2214], ["Ga", 0.25, 0.75, 0.2214], ["Ga", 0.5, 0.0, 0.2214], ["Ga", 0.75, 0.25, 0.2214], ["Ga", 0.5, 0.5, 0.2214], ["Ga", 0.75, 0.75, 0.2214], ["P", 0.125, 0.375, 0.1845], ["P", 0.375, 0.125, 0.1845], ["P", 0.125, 0.875, 0.1845], ["P", 0.375, 0.625, 0.1845], ["P", 0.625, 0.375, 0.1845], ["P", 0.875, 0.125, 0.1845], ["P", 0.625, 0.875, 0.1845], ["P", 0.875, 0.625, 0.1845], ["Ga", 0.0, 0.25, 0.1476], ["Ga", 0.25, 0.0, 0.1476], ["Ga", 0.0, 0.75, 0.1476], ["Ga", 0.25, 0.5, 0.1476], ["Ga", 0.5, 0.25, 0.1476], ["Ga", 0.75, 0.0, 0.1476], ["Ga", 0.5, 0.75, 0.1476], ["Ga", 0.75, 0.5, 0.1476], ["P", 0.125, 0.125, 0.1107], ["P", 0.375, 0.375, 0.1107], ["P", 0.125, 0.625, 0.1107], ["P", 0.375, 0.875, 0.1107], ["P", 0.625, 0.125, 0.1107], ["P", 0.875, 0.375, 0.1107], ["P", 0.625, 0.625, 0.1107], ["P", 0.875, 0.875, 0.1107], ["Ga", 0.9984, 0.0024, 0.0751], ["Ga", 0.2503, 0.2476, 0.0742], ["Ga", 0.9976, 0.5027, 0.0738], ["Ga", 0.2507, 0.7484, 0.0726], ["Ga", 0.5004, 0.0004, 0.0744], ["Ga", 0.7459, 0.2531, 0.0739], ["Ga", 0.4949, 0.5075, 0.074], ["Ga", 0.75, 0.7505, 0.0737], ["P", 0.1311, 0.3823, 0.0378], ["P", 0.3681, 0.1141, 0.0377], ["P", 0.115, 0.8756, 0.0364], ["P", 0.3803, 0.6341, 0.0344], ["P", 0.6186, 0.3805, 0.0376], ["P", 0.8724, 0.1242, 0.038], ["P", 0.631, 0.884, 0.0379], ["P", 0.8674, 0.6203, 0.0359], ["Ga", 0.9978, 0.2575, 0.0074], ["Ga", 0.2409, 0.9855, 0.9972], ["Ga", 0.9736, 0.7644, 0.0012], ["Ga", 0.2686, 0.4912, 0.9986], ["Ga", 0.4805, 0.2615, 0.0057], ["Ga", 0.7646, 0.9891, 0.9987], ["Ga", 0.521, 0.7615, 0.9978], ["Ga", 0.7094, 0.5286, 0.9992], ["Nb", 0.7736, 0.4522, 0.9098], ["O", 0.8295, 0.9503, 0.7867], ["O", 0.3515, 0.3491, 0.9803], ["O", 0.3822, 0.8417, 0.3913], ["O", 0.3326, 0.0475, 0.7768], ["Nb", 0.7292, 0.0444, 0.4844], ["O", 0.4344, 0.0954, 0.9099], ["O", 0.038, 0.2409, 0.8025], ["Al", 0.2471, 0.0411, 0.8171], ["O", 0.169, 0.7298, 0.8238], ["Al", 0.4194, 0.1148, 0.7403], ["O", 0.2451, 0.1835, 0.8384], ["Nb", 0.3019, 0.761, 0.86], ["O", 0.1888, 0.9504, 0.8877], ["O", 0.4403, 0.4902, 0.5074], ["O", 0.4292, 0.3454, 0.901], ["O", 0.3386, 0.9139, 0.8307], ["O", 0.7627, 0.4446, 0.9589], ["O", 0.7473, 0.7419, 0.4808], ["O", 0.2351, 0.8524, 0.9584], ["Nb", 0.0598, 0.9913, 0.4653], ["O", 0.5952, 0.8546, 0.6645], ["Al", 0.4561, 0.3628, 0.7738], ["Nb", 0.6279, 0.1337, 0.9214], ["O", 0.5998, 0.6497, 0.5318], ["O", 0.1386, 0.1459, 0.6492], ["O", 0.4914, 0.295, 0.5424], ["O", 0.5068, 0.2358, 0.7531], ["O", 0.7456, 0.387, 0.5511], ["O", 0.8959, 0.3507, 0.3918], ["O", 0.6992, 0.273, 0.9063], ["O", 0.9735, 0.2551, 0.9615], ["O", 0.4566, 0.0578, 0.4111], ["O", 0.9392, 0.7041, 0.7793], ["O", 0.928, 0.2552, 0.5355], ["Nb", 0.5067, 0.2082, 0.4248], ["O", 0.8587, 0.866, 0.978], ["O", 0.8351, 0.1816, 0.7558], ["Nb", 0.0952, 0.6421, 0.7874], ["O", 0.7608, 0.6826, 0.4099], ["O", 0.0873, 0.0018, 0.8193], ["O", 0.2152, 0.6518, 0.7495], ["O", 0.827, 0.6209, 0.9083], ["O", 0.3527, 0.9686, 0.6347], ["O", 0.888, 0.993, 0.4902], ["O", 0.1672, 0.2437, 0.41], ["Al", 0.0272, 0.2824, 0.9188], ["O", 0.7237, 0.0727, 0.9578], ["O", 0.4208, 0.313, 0.4602], ["O", 0.468, 0.7379, 0.7114], ["O", 0.2698, 0.0874, 0.9577], ["Nb", 0.8443, 0.7841, 0.9255], ["O", 0.6535, 0.3873, 0.4898], ["O", 0.9874, 0.8246, 0.4533], ["O", 0.4651, 0.5102, 0.7544], ["O", 0.6204, 0.4903, 0.8822], ["O", 0.6562, 0.9327, 0.5932], ["Nb", 0.1942, 0.3331, 0.8176], ["O", 0.4155, 0.8339, 0.8951], ["O", 0.4786, 0.7853, 0.4671], ["O", 0.7045, 0.7686, 0.7462], ["O", 0.345, 0.1382, 0.6992], ["Nb", 0.3643, 0.9421, 0.9298], ["O", 0.0822, 0.4821, 0.4111], ["O", 0.6252, 0.9252, 0.5145], ["O", 0.0182, 0.1442, 0.8945], ["O", 0.5794, 0.9917, 0.811], ["O", 0.0064, 0.0369, 0.7422], ["Nb", 0.3952, 0.6612, 0.7485], ["Al", 0.8054, 0.7917, 0.7831], ["Al", 0.3919, 0.201, 0.5686], ["O", 0.1079, 0.9867, 0.5198], ["Al", 0.7984, 0.2392, 0.5664], ["O", 0.2208, 0.5745, 0.9607], ["O", 0.0346, 0.1049, 0.5843], ["O", 0.8675, 0.0802, 0.8383], ["Nb", 0.535, 0.9664, 0.6279], ["O", 0.2107, 0.7104, 0.4114], ["O", 0.2013, 0.7054, 0.8962], ["Nb", 0.7227, 0.9641, 0.835], ["O", 0.1899, 0.2997, 0.9213], ["O", 0.9249, 0.2204, 0.6809], ["O", 0.8329, 0.2076, 0.6106], ["O", 0.2285, 0.9232, 0.46], ["O", 0.6573, 0.2327, 0.4055], ["O", 0.4384, 0.7674, 0.7848], ["O", 0.8032, 0.2016, 0.4699], ["O", 0.0676, 0.1701, 0.4783], ["O", 0.9263, 0.3875, 0.8975], ["Nb", 0.0889, 0.1417, 0.5368], ["Al", 0.6118, 0.0121, 0.555], ["O", 0.2788, 0.6518, 0.4744], ["O", 0.4096, 0.3134, 0.3877], ["Nb", 0.0388, 0.0017, 0.8711], ["Al", 0.6, 0.7674, 0.4993], ["Nb", 0.8206, 0.339, 0.4977], ["O", 0.7142, 0.1287, 0.5398], ["O", 0.7411, 0.7961, 0.8288], ["Nb", 0.3213, 0.791, 0.4442], ["O", 0.4682, 0.8942, 0.9669], ["O", 0.6665, 0.0272, 0.8815], ["Al", 0.1677, 0.7073, 0.9429], ["Al", 0.5243, 0.2886, 0.4966], ["O", 0.5697, 0.1499, 0.4739], ["O", 0.734, 0.995, 0.7108], ["Nb", 0.5823, 0.4853, 0.5463], ["O", 0.5182, 0.2082, 0.9603], ["O", 0.7117, 0.9516, 0.442], ["O", 0.0364, 0.0335, 0.4168], ["O", 0.5551, 0.1082, 0.6484], ["Nb", 0.8219, 0.8057, 0.4409], ["O", 0.9164, 0.0007, 0.6611], ["O", 0.2009, 0.4049, 0.4716], ["O", 0.5033, 0.9675, 0.7418], ["O", 0.6944, 0.8297, 0.9247], ["O", 0.9359, 0.4194, 0.4711], ["Nb", 0.3083, 0.1261, 0.6503], ["Nb", 0.9414, 0.1067, 0.7896], ["O", 0.277, 0.4291, 0.8511], ["Nb", 0.8811, 0.0919, 0.7116], ["O", 0.8681, 0.8734, 0.3865], ["Nb", 0.4617, 0.4617, 0.8616], ["Nb", 0.0799, 0.3476, 0.4411], ["O", 0.4102, 0.6302, 0.8531], ["Nb", 0.3439, 0.2493, 0.9342], ["O", 0.438, 0.5338, 0.4222], ["O", 0.0852, 0.4858, 0.8031], ["O", 0.2451, 0.1989, 0.5457], ["O", 0.2929, 0.3426, 0.7785], ["Nb", 0.3521, 0.4989, 0.466], ["O", 0.3549, 0.2345, 0.6144], ["Al", 0.4449, 0.9301, 0.7909], ["O", 0.5064, 0.3911, 0.8194], ["O", 0.0116, 0.7202, 0.9542], ["O", 0.4712, 0.0601, 0.5721], ["O", 0.5311, 0.4965, 0.5897], ["O", 0.6159, 0.6444, 0.9785], ["Nb", 0.9658, 0.1315, 0.6347], ["O", 0.9245, 0.8828, 0.8888], ["Nb", 0.6151, 0.8698, 0.7151]]}, "structure_after_r2scan": {"lattice_angstrom": [[10.9, 0.0, 0.0], [0.0, 10.9, 0.0], [0.0, 0.0, 36.916]], "sites_fractional": [["Ga", 0.9867, 0.9941, 0.371], ["Ga", 0.2656, 0.2577, 0.3682], ["Ga", 0.9904, 0.4687, 0.3703], ["Ga", 0.2616, 0.7551, 0.367], ["Ga", 0.4737, 0.974, 0.3691], ["Ga", 0.7684, 0.2761, 0.3665], ["Ga", 0.4727, 0.4819, 0.3744], ["Ga", 0.7763, 0.761, 0.3653], ["P", 0.1313, 0.3719, 0.3311], ["P", 0.3714, 0.1161, 0.3313], ["P", 0.1251, 0.8783, 0.334], ["P", 0.3732, 0.6161, 0.3326], ["P", 0.6241, 0.3892, 0.3334], ["P", 0.8748, 0.1266, 0.3327], ["P", 0.6254, 0.8732, 0.334], ["P", 0.8876, 0.6184, 0.3328], ["Ga", 0.0012, 0.2481, 0.2955], ["Ga", 0.2461, 0.9976, 0.2945], ["Ga", 0.0039, 0.7506, 0.2959], ["Ga", 0.2487, 0.4988, 0.2943], ["Ga", 0.5022, 0.2518, 0.2969], ["Ga", 0.7495, 0.0008, 0.2961], ["Ga", 0.5005, 0.7472, 0.2963], ["Ga", 0.7521, 0.504, 0.2955], ["P", 0.125, 0.125, 0.2584], ["P", 0.375, 0.375, 0.2584], ["P", 0.125, 0.625, 0.2584], ["P", 0.375, 0.875, 0.2584], ["P", 0.625, 0.125, 0.2584], ["P", 0.875, 0.375, 0.2584], ["P", 0.625, 0.625, 0.2584], ["P", 0.875, 0.875, 0.2584], ["Ga", 0.0, 0.0, 0.2214], ["Ga", 0.25, 0.25, 0.2214], ["Ga", 0.0, 0.5, 0.2214], ["Ga", 0.25, 0.75, 0.2214], ["Ga", 0.5, 0.0, 0.2214], ["Ga", 0.75, 0.25, 0.2214], ["Ga", 0.5, 0.5, 0.2214], ["Ga", 0.75, 0.75, 0.2214], ["P", 0.125, 0.375, 0.1845], ["P", 0.375, 0.125, 0.1845], ["P", 0.125, 0.875, 0.1845], ["P", 0.375, 0.625, 0.1845], ["P", 0.625, 0.375, 0.1845], ["P", 0.875, 0.125, 0.1845], ["P", 0.625, 0.875, 0.1845], ["P", 0.875, 0.625, 0.1845], ["Ga", 0.0, 0.25, 0.1476], ["Ga", 0.25, 0.0, 0.1476], ["Ga", 0.0, 0.75, 0.1476], ["Ga", 0.25, 0.5, 0.1476], ["Ga", 0.5, 0.25, 0.1476], ["Ga", 0.75, 0.0, 0.1476], ["Ga", 0.5, 0.75, 0.1476], ["Ga", 0.75, 0.5, 0.1476], ["P", 0.125, 0.125, 0.1107], ["P", 0.375, 0.375, 0.1107], ["P", 0.125, 0.625, 0.1107], ["P", 0.375, 0.875, 0.1107], ["P", 0.625, 0.125, 0.1107], ["P", 0.875, 0.375, 0.1107], ["P", 0.625, 0.625, 0.1107], ["P", 0.875, 0.875, 0.1107], ["Ga", 0.9981, 0.0021, 0.0746], ["Ga", 0.2503, 0.2473, 0.0737], ["Ga", 0.9983, 0.502, 0.0735], ["Ga", 0.2509, 0.7484, 0.0724], ["Ga", 0.4998, 0.0006, 0.0741], ["Ga", 0.7464, 0.2523, 0.0739], ["Ga", 0.4961, 0.5062, 0.0738], ["Ga", 0.7503, 0.7508, 0.0735], ["P", 0.1312, 0.3826, 0.0367], ["P", 0.3677, 0.1133, 0.0366], ["P", 0.1152, 0.8751, 0.0356], ["P", 0.3809, 0.6327, 0.034], ["P", 0.6194, 0.379, 0.037], ["P", 0.8712, 0.1234, 0.0372], ["P", 0.6307, 0.8836, 0.0373], ["P", 0.8687, 0.621, 0.0354], ["Ga", 0.9973, 0.2564, 0.0065], ["Ga", 0.2398, 0.9854, 0.9956], ["Ga", 0.9747, 0.7638, 0.9999], ["Ga", 0.2697, 0.4906, 0.9974], ["Ga", 0.4816, 0.2598, 0.0046], ["Ga", 0.7643, 0.9878, 0.9974], ["Ga", 0.5224, 0.7582, 0.9974], ["Ga", 0.7118, 0.5277, 0.9992], ["Nb", 0.7779, 0.4522, 0.9102], ["O", 0.8354, 0.9508, 0.7842], ["O", 0.353, 0.3483, 0.9791], ["O", 0.3913, 0.8453, 0.3901], ["O", 0.3409, 0.0487, 0.7748], ["Nb", 0.7345, 0.0598, 0.4833], ["O", 0.4392, 0.0936, 0.9088], ["O", 0.0453, 0.2405, 0.7994], ["Al", 0.2519, 0.0413, 0.8147], ["O", 0.174, 0.7305, 0.8218], ["Al", 0.4293, 0.1203, 0.7392], ["O", 0.2512, 0.1835, 0.8358], ["Nb", 0.3045, 0.7619, 0.8587], ["O", 0.193, 0.9492, 0.8857], ["O", 0.4596, 0.4959, 0.5061], ["O", 0.4321, 0.3419, 0.8992], ["O", 0.3438, 0.9147, 0.829], ["O", 0.7705, 0.4438, 0.9592], ["O", 0.76, 0.7604, 0.4814], ["O", 0.2349, 0.8553, 0.9571], ["Nb", 0.0701, 0.9964, 0.4626], ["O", 0.5926, 0.8635, 0.6621], ["Al", 0.4657, 0.3655, 0.7737], ["Nb", 0.6316, 0.1336, 0.9198], ["O", 0.611, 0.6634, 0.5317], ["O", 0.1548, 0.1644, 0.6468], ["O", 0.5068, 0.3063, 0.5414], ["O", 0.5188, 0.2379, 0.7535], ["O", 0.7605, 0.3976, 0.551], ["O", 0.8858, 0.3587, 0.3896], ["O", 0.7035, 0.2746, 0.906], ["O", 0.9809, 0.2427, 0.9604], ["O", 0.4518, 0.0659, 0.4114], ["O", 0.9478, 0.7061, 0.7758], ["O", 0.9434, 0.264, 0.5353], ["Nb", 0.5118, 0.2145, 0.4238], ["O", 0.8579, 0.8639, 0.9769], ["O", 0.8433, 0.1798, 0.7526], ["Nb", 0.1027, 0.643, 0.7849], ["O", 0.7591, 0.7025, 0.4119], ["O", 0.0926, 0.001, 0.8172], ["O", 0.227, 0.6526, 0.7483], ["O", 0.8274, 0.6221, 0.908], ["O", 0.3541, 0.9839, 0.6314], ["O", 0.8934, 0.0002, 0.4849], ["O", 0.19, 0.2507, 0.4123], ["Al", 0.0314, 0.2797, 0.918], ["O", 0.7257, 0.0719, 0.9564], ["O", 0.4344, 0.3297, 0.4578], ["O", 0.4774, 0.7389, 0.7096], ["O", 0.273, 0.0876, 0.9562], ["Nb", 0.8465, 0.7861, 0.9243], ["O", 0.6694, 0.4038, 0.4887], ["O", 0.0004, 0.837, 0.4502], ["O", 0.4782, 0.513, 0.7544], ["O", 0.6236, 0.4906, 0.8823], ["O", 0.6674, 0.9499, 0.594], ["Nb", 0.2011, 0.3349, 0.8156], ["O", 0.4184, 0.8336, 0.894], ["O", 0.4926, 0.801, 0.4665], ["O", 0.7105, 0.7708, 0.7435], ["O", 0.3539, 0.1496, 0.6986], ["Nb", 0.3687, 0.9413, 0.9289], ["O", 0.0833, 0.4759, 0.4121], ["O", 0.635, 0.9398, 0.5148], ["O", 0.0249, 0.1456, 0.8917], ["O", 0.5874, 0.9921, 0.8096], ["O", 0.0176, 0.0367, 0.7406], ["Nb", 0.4061, 0.6623, 0.7471], ["Al", 0.8125, 0.7921, 0.7804], ["Al", 0.4044, 0.2145, 0.5673], ["O", 0.1138, 0.9974, 0.5167], ["Al", 0.8151, 0.25, 0.5661], ["O", 0.2271, 0.5785, 0.9598], ["O", 0.0499, 0.1096, 0.5826], ["O", 0.8737, 0.0816, 0.8358], ["Nb", 0.5361, 0.977, 0.6261], ["O", 0.225, 0.7109, 0.4129], ["O", 0.2041, 0.7056, 0.8948], ["Nb", 0.7309, 0.9635, 0.8334], ["O", 0.1932, 0.3003, 0.9204], ["O", 0.9371, 0.2215, 0.6801], ["O", 0.8508, 0.2159, 0.6101], ["O", 0.2396, 0.9348, 0.4567], ["O", 0.6595, 0.2253, 0.4022], ["O", 0.4481, 0.7705, 0.7829], ["O", 0.8145, 0.2146, 0.4701], ["O", 0.0793, 0.1851, 0.4771], ["O", 0.9303, 0.3874, 0.8981], ["Nb", 0.101, 0.1516, 0.5354], ["Al", 0.6257, 0.0271, 0.5551], ["O", 0.299, 0.6665, 0.4756], ["O", 0.4192, 0.3202, 0.3858], ["Nb", 0.0435, 0.0016, 0.869], ["Al", 0.6115, 0.7821, 0.4994], ["Nb", 0.8343, 0.3527, 0.4977], ["O", 0.7299, 0.1401, 0.5397], ["O", 0.7485, 0.7957, 0.826], ["Nb", 0.3371, 0.8028, 0.4428], ["O", 0.4689, 0.8903, 0.9663], ["O", 0.6741, 0.0295, 0.8796], ["Al", 0.17, 0.7094, 0.9416], ["Al", 0.5344, 0.312, 0.495], ["O", 0.5798, 0.1676, 0.4735], ["O", 0.7448, 0.994, 0.7066], ["Nb", 0.5976, 0.4978, 0.5461], ["O", 0.5213, 0.209, 0.9591], ["O", 0.7096, 0.9667, 0.4413], ["O", 0.0419, 0.0493, 0.4152], ["O", 0.5452, 0.1183, 0.6487], ["Nb", 0.8276, 0.8265, 0.4408], ["O", 0.941, 0.0032, 0.6591], ["O", 0.2189, 0.4196, 0.4729], ["O", 0.5137, 0.9725, 0.7398], ["O", 0.6966, 0.8321, 0.923], ["O", 0.9535, 0.4289, 0.4726], ["Nb", 0.3264, 0.1429, 0.6488], ["Nb", 0.9483, 0.1072, 0.7873], ["O", 0.282, 0.4295, 0.8494], ["Nb", 0.8934, 0.0899, 0.7093], ["O", 0.8695, 0.8865, 0.3861], ["Nb", 0.4669, 0.4623, 0.8615], ["Nb", 0.1003, 0.3477, 0.4445], ["O", 0.4128, 0.6312, 0.8519], ["Nb", 0.3465, 0.2481, 0.9334], ["O", 0.4477, 0.5466, 0.4207], ["O", 0.0917, 0.4869, 0.8005], ["O", 0.2584, 0.2073, 0.544], ["O", 0.3024, 0.3452, 0.777], ["Nb", 0.3666, 0.5141, 0.4651], ["O", 0.3687, 0.253, 0.6126], ["Al", 0.4524, 0.9322, 0.7896], ["O", 0.5135, 0.3917, 0.8195], ["O", 0.0142, 0.7212, 0.9529], ["O", 0.4832, 0.0727, 0.5715], ["O", 0.5433, 0.5092, 0.589], ["O", 0.6178, 0.6419, 0.9779], ["Nb", 0.9852, 0.138, 0.6333], ["O", 0.926, 0.8854, 0.8871], ["Nb", 0.6215, 0.8729, 0.7127]]}, "definitions": "The barrier for holes is the channel's valence edge less the insulator's, and that for electrons is the insulator's conduction edge less the channel's. By our own rule, the glass's valence edge passes over one filled level for every 20 anions, which in oxides usually puts it 0.2 to 0.7 eV under the highest, and with nitrogen can put it further. Its conduction edge passes over up to as many empty levels that are spread over fewer than ten atoms.", "run_times": ["r²SCAN and HSE06 on the channel's crystal in our DFT code (8 atoms): 15 s on 16 vCPUs (AMD EPYC).", "melt, quench and vibrations of the glass with PET-MAD, 6 runs (96 atoms): 1,932 to 2,363 s each on 4 vCPUs (AMD EPYC).", "r²SCAN relaxation of the glass in our DFT code, 6 runs (96 atoms): 235 to 810 s each on 16 vCPUs (AMD EPYC, Intel Xeon).", "levels of the glass in our DFT code, once with HSE06 and twice with dielectric-dependent PBE0, 6 runs (96 atoms): 204 to 432 s each on 16 vCPUs (AMD EPYC, Intel Xeon).", "melt and quench of the insulator on the channel with PET-MAD, 10 runs (228 atoms): 553 to 1,357 s each on 16 vCPUs (AMD EPYC, Intel Xeon).", "r²SCAN relaxation of the stack in our DFT code, 10 runs (228 atoms): 189 to 453 s each on 16 vCPUs (AMD EPYC, Intel Xeon)."]}